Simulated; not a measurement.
{"formula": "AgAl3As2Se2", "space_group": "P-4m2", "property": "point defect", "of": {"defect": "Se on As's site"}, "method": {"name": "HSE06 supercell at one k-point, with the atoms held where r²SCAN left them after a search in PBEsol, and corrected for its size", "program": "VASP 6.6.1, with our DFT code for the band gap and the permittivities, and pydefect 0.10.1 for the correction", "known_error": "This sort of defect wasn't checked systematically, but donors' levels deeper than 0.1 eV were 0.3 eV from measured ones on average, and anion vacancies' 0.5 eV."}, "notes": ["Charges from +1 to −1 were calculated, in a supercell of 64 atoms whose images lie 11.3 Å apart. There, at one mean-value k-point, away from Γ, VASP relaxed nine defect structures with PBEsol, and then, with r²SCAN, the best at each charge that the defect held. A relaxation stops, often at its first step in the second functional, once it is predicted to gain under 4 meV more in the first or 8 meV in the second, and that gain is counted. One that runs out of steps may have up to 50 meV left. The size correction (after Kumagai and Oba) uses a static permittivity of 8.9 to 9.4 by axis.", "Only the nearest neighbours are listed, so longer bonds may be left out.", "A shallow level's depth isn't the hybrid's own, since the model takes its mass and permittivity from the study in r²SCAN.", "The remaining notes are on the crystal's structure and ground state.", "r²SCAN puts Cu's and Ag's filled d levels too high, so such a compound's gap is typically 0.6 to 1.1 eV too narrow, and can close."], "values": {"host_band_gap_eV": 2.06, "stable_charges": [1, 0], "transition_levels": [{"charges": "+1/0", "above_valence_band_eV": 2.03, "below_conduction_band_eV": 0.03, "kind": "shallow donor"}]}, "structure": {"cell": {"a": 3.989, "c": 11.963}, "sites": [["Ag", "1a", 0, 0, 0], ["Al", "1d", 0, 0, 0.5], ["Al", "2f", 0.5, 0.5, 0.2622], ["As", "2g", 0, 0.5, 0.3806], ["Se", "2g", 0, 0.5, 0.8536]], "relaxed_in": "r²SCAN", "starting_structure": "a calculated one, made by putting other elements into a structure from the Materials Project or the Crystallography Open Database and relaxing it with the learned potential PET-OMat"}, "ground_state": {"method": "r²SCAN", "program": "our DFT code", "energy_above_hull_meV_per_atom": 18, "magnetic_order": "none"}, "notes_on_the_results": {"notes": ["VASP then ran HSE06 on four of the defect's structures and on the perfect cell, with the atoms held. Those are the states that were stable in r²SCAN or might become so, and the hybrid hasn't tested any other charge. The valence-band top is the perfect cell's highest level, moved by r²SCAN's step from its k-point to the true top, and the gap of 2.1 eV is HSE06's by our DFT code.", "As the Fermi level rises through the gap, the defect's charge goes from +1 to 0. (+1/0) is shallow: no deeper state of its electron was found, and a hydrogen-like model with a calculated band mass of 0.18 free-electron masses binds it by roughly 0.029 eV. No negative state was found to be stable in the gap (though the crossing (+1/−1) lies only 0.09 eV inside the conduction band).", "Counting from the valence-band top, the study from r²SCAN's energies, in the same gap, has (+1/0) shallow, about 0.029 eV from the conduction-band bottom by a hydrogen-like model.", "At a charge of +1, it has 4 Al at 2.54 Å, where As had 4 Al at 2.45 Å."]}, "run_times": {"this_property": ["Our DFT code, r²SCAN single point (8 atoms, 50 k-points): 8 s on 4 vCPUs (AMD EPYC).", "Our DFT code, HSE06 single point with band energies (8 atoms, 50 k-points, bands at 2 k-points): 29 s on 16 vCPUs (AMD EPYC).", "Our DFT code, r²SCAN single point with band energies (8 atoms, 150 k-points, bands at 4 k-points): 11 s on 4 vCPUs (AMD EPYC).", "Our DFT code, r²SCAN DFPT Γ-point phonons, permittivity and Born charges with their ground state (8 atoms, 100 k-points, further k-points of its own for the field's response): 30 s on 16 vCPUs (AMD EPYC).", "pydefect, finite-size charge corrections, 10 runs: 2 to 3 s each on 4 vCPUs, summing to 24 s.", "Its runs, timed or not, include those on the perfect crystal, and the semilocal search for the defect's structures."]}}